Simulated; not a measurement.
{"formula": "MgCd4Te5", "space_group": "R3m", "property": "point defect", "of": {"defect": "In on Cd's site", "site": ["Cd", "3a", 0, 0, 0.1998]}, "method": {"name": "HSE06 supercell at one k-point, with the atoms held where r²SCAN+rVV10 left them after a search in PBEsol, and corrected for its size", "program": "VASP 6.6.1, with our DFT code for the band gap and the permittivities, and pydefect 0.10.1 for the correction", "known_error": "Twenty donors' levels were 0.13 eV from measured ones on average, but the eight deeper than 0.1 eV were 0.3 off and the worst 1.2."}, "notes": ["Charges from +1 to −1 were calculated, in a supercell of 70 atoms whose images lie 12.2 Å apart. There, at one mean-value k-point, away from Γ, VASP relaxed 14 defect structures with PBEsol, and then, with r²SCAN+rVV10, the best at each charge that the defect held. A relaxation stops, often at its first step in the second functional, once it is predicted to gain under 4 meV more in the first or 8 meV in the second, and that gain is counted. One that runs out of steps may have up to 50 meV left. The size correction (after Kumagai and Oba) uses a static permittivity of 9.6 to 9.8 by axis. Of three sites it is on the one that is lowest at a charge of +1, by 0.02 and 0.04 eV in PBEsol. Its other charges were started only there, and on another site its levels may differ. Of the four sites that Cd has, only three were calculated.", "Only the nearest neighbours are listed, so longer bonds may be left out.", "A shallow level's depth isn't the hybrid's own, since the model takes its mass and permittivity from the study in r²SCAN.", "The remaining notes are on the crystal's structure and ground state.", "The gap in r²SCAN+rVV10 is typically 20 to 30% too narrow, by our tests.", "With spin–orbit coupling a gap in r²SCAN+rVV10 is usually too narrow, so it needn't be nearer the real one than the gap without."], "values": {"host_band_gap_eV": 1.78, "stable_charges": [1, 0], "further_charges_may_be_stable": true, "transition_levels": [{"charges": "+1/0", "above_valence_band_eV": 1.76, "below_conduction_band_eV": 0.02, "kind": "shallow donor"}]}, "structure": {"cell": {"a": 4.601, "c": 56.287}, "sites": [["Mg", "3a", 0, 0, 0], ["Cd", "3a", 0, 0, 0.1998], ["Cd", "3a", 0, 0, 0.3991], ["Cd", "3a", 0, 0, 0.6001], ["Cd", "3a", 0, 0, 0.7995], ["Te", "3a", 0, 0, 0.1496], ["Te", "3a", 0, 0, 0.3488], ["Te", "3a", 0, 0, 0.5499], ["Te", "3a", 0, 0, 0.7493], ["Te", "3a", 0, 0, 0.9504]], "relaxed_in": "r²SCAN+rVV10", "starting_structure": "a calculated one from the Alexandria database"}, "ground_state": {"method": "r²SCAN+rVV10", "program": "our DFT code", "energy_above_hull_meV_per_atom": 1, "magnetic_order": "none"}, "notes_on_the_results": {"notes": ["VASP then ran HSE06 on four of the defect's structures and on the perfect cell, with the atoms held. Those are the states that were stable in r²SCAN or might become so, and the hybrid hasn't tested any other charge. The valence-band top is the perfect cell's highest level, moved by r²SCAN's step from its k-point to the true top, and the gap of 1.8 eV is HSE06's by our DFT code. These values leave out spin–orbit coupling, which narrows the ground state's gap by 0.26 eV.", "As the Fermi level rises through the gap, the defect's charge goes from +1 to 0. (+1/0) is shallow: no deeper state of its electron was found, and a hydrogen-like model with a calculated band mass of 0.13 free-electron masses binds it by roughly 0.018 eV. No negative state was found to be stable in the gap (but no starting structure put a second electron into the first one's distortion).", "Counting from the valence-band top, the study from r²SCAN+rVV10's energies, in the same gap, has (+1/0) at 1.68 eV. That study's energy at a charge of 0 isn't plain r²SCAN's, whose self-interaction tends to spread a carrier. The trapped electron's energy is taken from its orbital, as calculated in the same structure without that carrier. Not all of that study's levels are settled.", "At a charge of +1, it has 4 Te at 2.80 Å, where Cd had 4 Te at 2.82 Å."]}, "run_times": {"this_property": ["Our DFT code, r²SCAN single point, 2 runs (10 atoms): 10 s (25 k-points) and 19 s (128 k-points) on 4 vCPUs (AMD EPYC).", "Our DFT code, r²SCAN single point with band energies, 3 runs (10 atoms): from 15 s (25 k-points, bands at 7 k-points) to 30 s (64 k-points, bands at 4 k-points) on 4 vCPUs, summing to 71 s.", "Our DFT code, HSE06 single point (10 atoms, 49 k-points): 62 s on 16 vCPUs (AMD EPYC).", "Our DFT code, r²SCAN DFPT Γ-point phonons, permittivity and Born charges with their ground state (10 atoms, 100 k-points, further k-points of its own for the field's response): 2.1 min on 16 vCPUs (AMD EPYC).", "pydefect, finite-size charge corrections, 20 runs: 2 to 4 s each on 4 vCPUs (AMD EPYC), summing to 56 s.", "Its runs, timed or not, include those on the perfect crystal, and the semilocal search for the defect's structures."]}}